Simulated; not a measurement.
{"guest": "Mo", "face": "Rh(211)", "about": "Mo in place of Rh, from the face inwards. That bears on whether it gathers at the face of a growing film of Rh, or is buried in it. The face was cut from the crystal with a = 3.81 Å. It has (111) terraces three atoms wide, between (100) steps. In r²SCAN+rVV10 a thinner clean slab has a lower magnetic state, which isn't used.", "method": "Plane-wave PAW DFT in VASP 6.6.1, with its usual datasets at 450 eV. rev-vdW-DF2 made the structures, from the proposals of the learned potential PET-MAD. RPBE, BEEF-vdW and r²SCAN+rVV10 are single points on those, with all lengths scaled to each one's own lattice. The face is an ideal one, in a small cell with no other defect, and energies are electronic unless they say otherwise. The slab is Rh56, 10.0 Å thick with its lowest 16 atoms held, in a cell of 0.71 nm² by 23.6 Å. Its k-mesh is 3×3 for structures and 4×4 shifted for energies, which are extrapolated from a Gaussian smearing of 0.2 eV, and have a dipole correction. The slab's runs have no spin, and each state was tested for a magnet from one start in rev-vdW-DF2. Against rev-vdW-DF2's, lengths are +1.2% in RPBE, +1.2% in BEEF-vdW, -0.3% in r²SCAN+rVV10. The guest is counted from solid Mo, and the atom that it replaces from solid Rh.", "search": "One Rh atom was replaced in each of 4 of its planes. At each site, PET-MAD relaxed 32 starts up to 1.5 Å off the site, and DFT the lowest one or two that stayed within 2.4 Å of it and left the other atoms on theirs. Any structure in which whole planes of the film had slid was set aside, even if lower, since these values are for the unfaulted film. The guest may be lower between the atoms, on top of the face, or where a neighbour has filled the site, none of which is sought here, and nor is any barrier.", "known_errors": ["Our check against measurements, mostly quoted ones, had only lone atoms in pure metals, with no halogen and only two on a lattice site. It added the interstitials' zero-point energies. For the deepest H's energy against the enthalpy of solution in the bulk, in 14 cases (H), rev-vdW-DF2 was off by a mean 0.11 eV (24% of their mean size), and by 21% in the changes between them, which met our mark. The first figure is 42% in RPBE, 52% in BEEF-vdW and 23% in r²SCAN+rVV10. For the face's state against the deepest, beside the enthalpy of segregation, in 15 cases (C, S, Si and H), rev-vdW-DF2 was off by a mean 0.29 eV (23% of their mean size), and by 56% in the changes between them, which missed our mark. The first figure is 25% in RPBE, 25% in BEEF-vdW and 30% in r²SCAN+rVV10. Those on a lattice site were off by 0.70 eV (50%) and 0.75 eV (79%), against measurements that we had marked beforehand as weak.", "In random samples, the differences between a case's states and tops moved by a mean 0.01 eV (1% of their mean size) and at most 0.10 eV, in 174 cases, with two more k-points each way in rev-vdW-DF2. Lone atoms' formation energies then moved by a mean 0.01 eV (1% of their mean size) and at most 0.14 eV, in 171 cases. The Bader charges' grid wasn't tested.", "Our DFT code, a second code with its own datasets, differed on the energies between states and tops by a mean 0.02 eV (1% of their mean size) and at most 0.14 eV, in 122 cases, and in r²SCAN+rVV10 by a mean 0.02 eV (1% of their mean size) and at most 0.15 eV, in 122 cases. It didn't repeat the formation energies.", "On lattice sites, a larger slab moved those differences in rev-vdW-DF2 by a mean 0.11 eV (13% of their mean size) and at most 0.53 eV, in 18 cases, and the formation energies by a mean 0.09 eV (5% of their mean size) and at most 0.59 eV, in 20 cases.", "Between the atoms, a larger slab moved those differences in rev-vdW-DF2 by a mean 0.08 eV (4% of their mean size) and at most 0.37 eV, in 9 cases, and the formation energies by a mean 0.05 eV (4% of their mean size) and at most 0.20 eV, in 9 cases.", "With three times the starts, on the same potential, 1 of 119 states and 1 of 15 tops were new or over 0.05 eV lower."], "sites": [{"site_under_the_outermost_atoms_Å": 0.0, "the_guest_lies": "in the site", "formation_energy_eV": {"rev-vdW-DF2": -0.21, "RPBE": -0.1, "BEEF-vdW": -0.05, "r²SCAN+rVV10": -0.21, "range": "0.16 eV, 112% of their mean size", "signs": "agree"}, "energy_over_that_at_4.5_Å_eV": {"rev-vdW-DF2": 0.64, "RPBE": 0.72, "BEEF-vdW": 0.76, "r²SCAN+rVV10": 0.63, "range": "0.13 eV, 19% of their mean size", "signs": "agree"}, "in_rev-vdW-DF2": {"move_off_the_site_Å": 0.08, "height_over_the_clean_face's_outermost_atoms_Å": -0.06, "nearest_neighbours_Å": {"Rh": [2.49, 2.53, 2.53, 2.63, 2.63, 2.67, 2.67]}, "bader_charge_e": 0.8, "largest_move_of_a_film_atom_Å": 0.11, "it_and_its_neighbours_Å": "Mo 0.00 0.00 -0.06; Rh 1.68 -1.37 -1.29; Rh -0.84 -1.04 -2.22; Rh 0.85 1.03 -2.22; Rh -2.52 0.36 -0.70; Rh -0.86 2.40 -0.70; Rh -1.72 -2.04 0.03; Rh 1.65 2.09 0.03"}}, {"site_under_the_outermost_atoms_Å": 0.7, "the_guest_lies": "in the site", "formation_energy_eV": {"rev-vdW-DF2": -0.74, "RPBE": -0.66, "BEEF-vdW": -0.61, "r²SCAN+rVV10": -0.76, "range": "0.15 eV, 22% of their mean size", "signs": "agree"}, "energy_over_that_at_4.5_Å_eV": {"rev-vdW-DF2": 0.12, "RPBE": 0.16, "BEEF-vdW": 0.19, "r²SCAN+rVV10": 0.08, "range": "0.11 eV, 80% of their mean size", "signs": "agree"}, "in_rev-vdW-DF2": {"move_off_the_site_Å": 0.08, "height_over_the_clean_face's_outermost_atoms_Å": -0.77, "nearest_neighbours_Å": {"Rh": [2.57, 2.57, 2.59, 2.59, 2.59, 2.68, 2.68, 2.69, 2.69]}, "bader_charge_e": 0.91, "largest_move_of_a_film_atom_Å": 0.04, "it_and_its_neighbours_Å": "Mo 0.00 0.00 -0.77; Rh 0.79 1.08 -2.97; Rh -0.90 -0.99 -2.97; Rh 0.75 -2.34 0.03; Rh 2.45 -0.26 0.03; Rh 1.66 -1.36 -2.22; Rh -2.58 0.39 -1.37; Rh -0.90 2.45 -1.37; Rh 1.65 2.12 -0.69; Rh -1.75 -2.04 -0.69"}}, {"site_under_the_outermost_atoms_Å": 2.2, "the_guest_lies": "in the site", "formation_energy_eV": {"rev-vdW-DF2": -1.18, "RPBE": -1.14, "BEEF-vdW": -1.1, "r²SCAN+rVV10": -1.19, "range": "0.09 eV, 8% of their mean size", "signs": "agree"}, "energy_over_that_at_4.5_Å_eV": {"rev-vdW-DF2": -0.32, "RPBE": -0.32, "BEEF-vdW": -0.3, "r²SCAN+rVV10": -0.35, "range": "0.05 eV, 16% of their mean size", "signs": "agree"}, "in_rev-vdW-DF2": {"move_off_the_site_Å": 0.09, "height_over_the_clean_face's_outermost_atoms_Å": -2.15, "nearest_neighbours_Å": {"Rh": [2.55, 2.55, 2.64, 2.67, 2.67, 2.69, 2.69, 2.7, 2.7, 2.7, 2.74, 2.74]}, "bader_charge_e": 1.01, "largest_move_of_a_film_atom_Å": 0.04, "it_and_its_neighbours_Å": "Mo 0.00 0.00 -2.15; Rh -0.87 -1.02 0.02; Rh 0.83 1.06 0.02; Rh -1.70 1.39 -0.69; Rh -1.66 -2.09 -2.23; Rh 1.71 2.04 -2.23; Rh -2.53 0.34 -2.99; Rh -0.84 2.41 -2.99; Rh 1.70 -1.38 -3.73; Rh 0.88 -2.45 -1.41; Rh 2.57 -0.37 -1.41; Rh -0.84 -1.04 -4.54; Rh 0.86 1.03 -4.54"}}, {"site_under_the_outermost_atoms_Å": 4.5, "the_guest_lies": "in the site", "formation_energy_eV": {"rev-vdW-DF2": -0.85, "RPBE": -0.82, "BEEF-vdW": -0.8, "r²SCAN+rVV10": -0.84, "range": "0.05 eV, 6% of their mean size", "signs": "agree"}, "in_rev-vdW-DF2": {"move_off_the_site_Å": 0.01, "height_over_the_clean_face's_outermost_atoms_Å": -4.54, "nearest_neighbours_Å": {"Rh": [2.66, 2.66, 2.67, 2.67, 2.67, 2.67, 2.68, 2.68, 2.68, 2.68, 2.69, 2.69]}, "bader_charge_e": 0.96, "largest_move_of_a_film_atom_Å": 0.04, "it_and_its_neighbours_Å": "Mo 0.00 0.00 -4.54; Rh -0.82 -1.05 -6.85; Rh 0.86 1.02 -6.85; Rh -2.53 0.34 -5.30; Rh -0.84 2.41 -5.30; Rh -0.82 -1.05 -2.23; Rh 0.86 1.01 -2.23; Rh 1.71 -1.39 -6.06; Rh -1.70 1.38 -3.00; Rh -1.69 -2.08 -4.54; Rh 1.70 2.07 -4.54; Rh 2.54 -0.35 -3.75; Rh 0.85 -2.42 -3.75"}}], "run_times": ["rev-vdW-DF2 single points on a crystal at several volumes in VASP, 2 runs (1 atoms): 353 to 361 s each on 16 vCPUs (AMD EPYC).", "RPBE single points on a crystal at several volumes in VASP, 2 runs (1 atoms): 25 to 28 s each on 16 vCPUs (AMD EPYC, Intel Xeon).", "BEEF-vdW single points on a crystal at several volumes in VASP, 2 runs (1 atoms): 242 to 420 s each on 16 vCPUs (AMD EPYC, Intel Xeon).", "r²SCAN+rVV10 single points on a crystal at several volumes in VASP, 2 runs (1 atoms): 82 to 94 s each on 16 vCPUs (AMD EPYC).", "a search with the learned potential PET-MAD, 5 runs (56 atoms): 48 to 87 s each on 16 vCPUs (AMD EPYC, Intel Xeon).", "rev-vdW-DF2 relaxation of a slab in VASP, with the learned potential PET-MAD choosing the steps, 6 runs (56 atoms): 1,282 to 1,695 s each on 16 vCPUs (AMD EPYC, Intel Xeon).", "rev-vdW-DF2 single point on a slab in VASP, with Bader's charges by critic2, 5 runs (56 atoms): 820 to 1,264 s each on 16 vCPUs (AMD EPYC, Intel Xeon).", "RPBE, BEEF-vdW and r²SCAN+rVV10 single points on a slab in VASP, 5 runs (56 atoms): 3,254 to 5,807 s each on 16 vCPUs (AMD EPYC, Intel Xeon).", "rev-vdW-DF2 test for spin in VASP, 5 runs (56 atoms): 4,342 to 13,011 s each on 16 vCPUs (AMD EPYC, Intel Xeon)."]}